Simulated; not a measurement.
{"formula": "SrW2O6", "space_group": "C2/m", "property": "phonon spectrum", "method": {"name": "harmonic phonons by finite displacements in r²SCAN+U", "program": "The DFT code for the forces and phonopy 4.13 for the interpolation, with our own scripts for the force constants and sums", "known_error": "In our tests of r²SCAN on magnetic insulators, mostly with a U, the highest optical frequency at Γ, without any longitudinal shift, was typically 1% from the measured one and at worst 35% (17 crystals), and the entropy, which lacks the spins' part, up to 22% too low (4)."}, "notes": ["The force constants are from frozen waves at 12 distinct wavevectors, on a superlattice that is at least 14 Å across.", "The LO–TO splitting is from Born charges and ε∞ found by perturbation theory with PBEsol+U, on the crystal as relaxed in PBEsol+U, with a U of 6.2 eV on W, so the longitudinal modes and the highest frequency are less sure than the rest.", "The optical frequencies at Γ are without the shift of the longitudinal modes.", "The sums over the modes are given whether or not the crystal survives to each temperature, and leave out anharmonicity, thermal expansion and the spins' part.", "An instability between the calculated wavevectors could be missed, as could a weak one to a uniform strain.", "The Debye temperature is that of a Debye spectrum with the same mean frequency, and can lie far from the usual one, which rests on the sound waves.", "Wavevectors q are in the reciprocal axes of the conventional cell. After ≡ comes the shortest equivalent one.", "The values leave out spin–orbit coupling.", "The remaining notes are on the crystal's structure and ground state.", "The gap in r²SCAN+U may be too narrow, but a U on Mo or W can also open a gap in a crystal that is really a metal.", "The magnetic orders were compared without spin–orbit coupling, which is strong on W, and can change which is lowest.", "r²SCAN+U can choose the wrong magnetic order, or give one to a crystal that really has none.", "A U can give moments to a compound with one d electron that really has none, as it does the metal SrVO₃, and VO₂, whose ions really pair."], "caution": "Some of these results are doubtful; see the notes after them.", "structure": {"cell": {"a": 5.118, "b": 9.613, "c": 5.268, "beta": 92.09}, "sites": [["Sr", "2a", 0, 0, 0], ["W", "4h", 0, 0.3416, 0.5], ["O", "4i", 0.3828, 0, 0.7075], ["O", "8j", 0.191, 0.1863, 0.2993]], "relaxed_in": "r²SCAN+U (U = 3 eV on W)", "starting_structure": "a calculated one from the Alexandria database"}, "values": {"has_imaginary_modes": false, "highest_frequency_cm-1": 780, "optical_frequencies_at_gamma_cm-1": [88, 115, 122, 131, 185, 194, 223, 246, 262, 267, 300, 304, 382, 428, 475, 523, 524, 534, 539, 602, 646, 652, 737, 765], "highest_longitudinal_frequency_at_gamma_cm-1": 772, "frequencies_at_zone_boundary_cm-1": {"q = (1/2, 1/2, 1/2)": [28, 49, 95, 106, 117, 126, 154, 184, 188, 218, 241, 242, 246, 291, 325, 424, 442, 492, 508, 535, 547, 590, 619, 645, 661, 763, 771], "q = (1/2, 1/2, 0)": [45, 75, 84, 97, 110, 136, 166, 172, 192, 215, 236, 252, 255, 283, 311, 421, 429, 495, 502, 539, 551, 581, 627, 657, 694, 766, 770], "q = (1, 0, 1/2) ≡ (0, 1, 1/2)": [46, 61, 89, 111, 128, 131, 143, 146, 176, 221, 226, 238, 249, 284, 343, 377, 457, 494, 505, 550, 605, 609, 615, 647, 668, 734, 768], "q = (0, 0, 1/2)": [53, 54, 77, 81, 107, 112, 153, 182, 184, 237, 245, 257, 274, 287, 309, 394, 460, 478, 523, 536, 537, 547, 639, 639, 696, 735, 764], "q = (1, 0, 0) ≡ (0, 1, 0)": [55, 66, 95, 95, 98, 119, 155, 160, 178, 199, 239, 261, 262, 274, 334, 384, 492, 505, 518, 536, 571, 585, 641, 647, 677, 734, 772]}, "dispersion_cm-1": {"(ζ, 0, 0)": {"ζ = 0": [0, 0, 0, 88, 122, 128, 135, 185, 194, 224, 246, 267, 300, 304, 306, 382, 436, 475, 523, 534, 539, 576, 646, 652, 737, 755, 765], "ζ = 1/2*": [61, 69, 88, 99, 109, 134, 142, 191, 191, 228, 239, 255, 259, 270, 318, 378, 459, 488, 510, 527, 551, 581, 632, 661, 693, 764, 772], "ζ = 1": [55, 66, 95, 95, 98, 119, 155, 160, 178, 199, 239, 261, 262, 274, 334, 384, 492, 505, 518, 536, 571, 585, 641, 647, 677, 734, 772]}, "(0, ζ, 0)": {"ζ = 0": [0, 0, 0, 88, 115, 126, 131, 185, 194, 223, 246, 262, 267, 304, 315, 428, 475, 488, 523, 524, 539, 602, 646, 652, 682, 737, 765], "ζ = 1/2*": [27, 54, 86, 89, 107, 110, 131, 173, 199, 219, 229, 263, 266, 287, 327, 413, 481, 498, 518, 534, 548, 597, 644, 647, 678, 737, 770], "ζ = 1": [55, 66, 95, 95, 98, 119, 155, 160, 178, 199, 239, 261, 262, 274, 334, 384, 492, 505, 518, 536, 571, 585, 641, 647, 677, 734, 772]}, "(0, 0, ζ)": {"ζ = 0": [0, 0, 0, 88, 119, 122, 168, 185, 194, 224, 246, 265, 267, 300, 304, 382, 458, 475, 523, 525, 534, 539, 646, 652, 692, 737, 765], "ζ = 1/4*": [27, 35, 52, 86, 117, 118, 163, 179, 189, 228, 245, 261, 270, 296, 307, 394, 459, 477, 523, 529, 537, 538, 642, 644, 695, 735, 765], "ζ = 1/2": [53, 54, 77, 81, 107, 112, 153, 182, 184, 237, 245, 257, 274, 287, 309, 394, 460, 478, 523, 536, 537, 547, 639, 639, 696, 735, 764]}}, "density_of_states": {"bin_width_cm-1": 40, "percent_of_modes": [1, 8, 11, 7, 7, 6, 10, 3, 3, 2, 2, 3, 7, 7, 4, 4, 6, 2, 2, 5]}, "mean_frequency_cm-1": 357, "mean_frequency_by_element_cm-1": {"Sr": 122, "W": 176, "O": 456}, "debye_temperature_of_the_mean_frequency_K": 684, "widest_gap_cm-1": 32, "branch_groups": [{"branches": 15, "range_cm-1": [0, 343], "kinetic_energy_percent": {"O": 44, "W": 37, "Sr": 20}}, {"branches": 12, "range_cm-1": [375, 780], "kinetic_energy_percent": {"O": 96}}], "zero_point_energy_meV_per_atom": 66.3, "vibrational_free_energy_meV_per_atom": {"50 K": 66, "100 K": 64, "200 K": 52, "298 K": 34, "600 K": -60, "1000 K": -238}, "vibrational_entropy_J_per_K_mol_atoms": {"50 K": 2.3, "100 K": 6.7, "200 K": 14.9, "298 K": 21.7, "600 K": 36.6, "1000 K": 48.7}, "isochoric_heat_capacity_J_per_K_mol_atoms": {"50 K": 4.1, "100 K": 8.8, "200 K": 15.2, "298 K": 18.9, "600 K": 23.0, "1000 K": 24.2}, "isochoric_specific_heat_at_298_K_J_per_g_K": 0.309, "mean_on_site_force_constant_N_per_m": {"Sr": 90, "W": 563, "O": 233}, "rms_displacement_along_one_axis_at_298_K_Å": null, "rms_displacement_along_one_axis_at_0_K_Å": null, "rms_displacement_by_axis_at_298_K_Å": null}, "ground_state": {"method": "r²SCAN+U", "program": "dft", "energy_above_hull_meV_per_atom": 80, "magnetic_order": "ferromagnetic", "kind_of_order_is_decided_in_this_method": false}, "notes_on_the_results": {"notes": ["No mode is imaginary at the wavevectors that were calculated. Between them the interpolation dips to 7i cm⁻¹ in a few modes, which is probably its own error.", "The zone's boundary is listed only where a wave doubles the cell. The softest mode there has 49% of its kinetic energy on W, 39% on Sr and 12% on O. Sr moves furthest.", "The displacements are unsettled and may be far off, and the sums at 50 to 200 K are less sure than the rest, since they rest on the longest waves, which the interpolation makes too soft.", "The forces are those of its calculated ferromagnetic order at 0 K.", "The dispersion's lines are in the reciprocal axes of the conventional cell, and run from Γ up to the wave that doubles the primitive cell. A point with * is interpolated, which is least sure for the lowest branches, and can make a real mode imaginary. At ζ = 0 the longitudinal modes have their shift for that direction. Here the interpolation may well make the lowest modes too soft.", "The remaining notes are on the crystal's structure and ground state.", "Started from a learned potential's guess instead, DFT relaxes the crystal into another form, with space group C2/m and 14.03 Å³ per atom, which is 4 meV per atom lower.", "The magnetic order is undecided, since the lowest states are too close to rank with confidence.", "The gap depends on the order: in r²SCAN+U and on the same k-points, another state, with opposed spins and no net moment, has a gap that is 0.14 eV wider.", "A U works against bonds between atoms of Mo or W, and favours moments in their place. In this crystal, atoms of Mo or W have moments, and their polyhedra share edges or faces. Not all such neighbours really bond. But if these do, their moments, their couplings and the gap may be false, and a form with shorter bonds may be more stable. An oxide may also seem much more stable than it is: of 36 with such moments, the U lowered the energy above the hull in 28, and by over 100 meV per atom in 11."]}, "run_times": {"this_property": ["r²SCAN+U single point, 142 runs (spin-polarised): from 11 s (9 atoms, 192 k-points) to 1.8 min (54 atoms, 32 k-points) on 16 vCPUs, summing to 2.0 h.", "PBEsol+U single point, 5 runs (9 atoms, spin-polarised): from 6 s (36 k-points, light settings) to 21 s (300 k-points) on 4 vCPUs (AMD EPYC), summing to 51 s.", "PBEsol+U search for the lowest filling of the orbitals, 2 runs (9 atoms, 3×3×3 k-mesh, spin-polarised, light settings): 4 to 27 s each on 4 vCPUs (AMD EPYC).", "PBEsol+U relaxation (9 atoms, 81 k-points, spin-polarised, 8 steps): 22 s on 4 vCPUs (AMD EPYC).", "PBEsol+U single point with band energies (9 atoms, 300 k-points, bands at 152 k-points, spin-polarised): 11 s on 16 vCPUs (AMD EPYC).", "PBEsol+U single point with band energies (9 atoms, 300 k-points, bands at 35 k-points, spin-polarised): 20 s on 4 vCPUs (AMD EPYC).", "PBEsol+U DFPT permittivity and Born charges with their ground state (9 atoms, 120 k-points, 288-point k-mesh for the field's response in a reduced basis, 768-point k-mesh for the sum of the electric susceptibility, spin-polarised): 2.8 min on 16 vCPUs (AMD EPYC).", "phonopy, phonon spectrum and thermal properties from given force constants (9 atoms): 5 s on 4 vCPUs (AMD EPYC).", "phonopy, phonon density of states from given force constants (9 atoms): 3 s on 4 vCPUs (AMD EPYC).", "phonopy, phonon dispersion from given force constants (9 atoms): 2 s on 4 vCPUs (AMD EPYC).", "Together these used 32 vCPU-hours."]}}